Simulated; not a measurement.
{"formula": "Sc5CS4", "space_group": "I4/mmm", "property": "plasma frequency and Fermi velocity", "method": {"name": "r²SCAN", "program": "The DFT code and BoltzTraP2 26.3.1", "known_error": "In our tests on 28 metals, its plasma frequencies missed the measured ones by 13% in the median and were mostly too high, most of all in the magnets Fe and FeSn, at 1.7 and 2.6 times the measured."}, "notes": ["BoltzTraP2 interpolated the bands from 828 irreducible k-points. The sums over the Fermi surface are at 300 K, without spin–orbit coupling. The plasma frequency is Drude's, unscreened. All electrons are taken to have one mean free path λ, which isn't calculated. Correlations that make electrons heavier are left out."], "values": {"plasma_frequency_eV": 4.45, "rms_fermi_velocity_1e5_m_per_s": 5.88, "resistivity_times_mean_free_path_1e-16_ohm_m2": 15.2, "lowest_plasma_frequency_eV": 2.89, "highest_plasma_frequency_eV": 5.05, "resistivity_times_mean_free_path_along_best_axis_1e-16_ohm_m2": 12.1, "resistivity_times_mean_free_path_along_worst_axis_1e-16_ohm_m2": 30.7}, "structure": {"cell": {"a": 3.613, "c": 25.867}, "sites": [["Sc", "2a", 0, 0, 0], ["Sc", "4e", 0, 0, 0.2028], ["Sc", "4e", 0, 0, 0.4158], ["C", "2b", 0, 0, 0.5], ["S", "4e", 0, 0, 0.0995], ["S", "4e", 0, 0, 0.3037]], "relaxed_in": "r²SCAN", "starting_structure": "a calculated one from the Alexandria database"}, "ground_state": {"method": "r²SCAN", "program": "dft", "energy_above_hull_meV_per_atom": 76, "magnetic_order": "none"}, "notes_on_the_results": {"notes": ["The plasma frequency is 5.05 eV in the ab plane and 2.89 along c, with a root mean square of 4.45. On their own k-mesh, these sums have 0.37 states per eV and atom at the Fermi level.", "The resistivity times λ is 12.1 × 10⁻¹⁶ Ω m² in the ab plane and 30.7 along c, with a harmonic mean of 15.2.", "The remaining notes are on the crystal's structure and ground state.", "Another structure of this formula, one from OQMD in space group I4/m, lies 52 meV per atom below the crystal."]}, "run_times": {"this_property": ["r²SCAN single point with band energies (10 atoms, 256 k-points, bands at 63 k-points): 24 s on 4 vCPUs (Intel Xeon).", "r²SCAN single point with band energies, 6 runs (10 atoms, 256 k-points): from 11 s (bands at 132 k-points) to 21 s (bands at 273 k-points) on 16 vCPUs (Intel Xeon), summing to 97 s.", "BoltzTraP2, band interpolation and Boltzmann transport, 4 runs (10 atoms, 7 bands): from 4 s (63 irreducible k-points) to 7 s (828 irreducible k-points) on 4 vCPUs (AMD EPYC), summing to 19 s.", "Together these used 29 vCPU-minutes."]}}